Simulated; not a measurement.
{"property": "hyperfine couplings of a paramagnetic defect, as ESR and ENDOR would see them", "host": "wurtzite AlN", "formula": "AlN", "defect": "Na on a site of Al", "symbol": "Na_Al", "charge": 2, "spin_S": "1", "method": "Every coupling is calculated by DFT, and not measured, in the plane-wave PAW program VASP 6.6.1 (a patched build), with the tensors as in Szász, Hornos, Marsman and Gali (Phys. Rev. B 88, 075202). Each is under its method's name: the screened hybrid HSE06; DD-PBE0, an unscreened hybrid with a share of 1/ε∞ = 0.236 of exact exchange (with ε∞ from r²SCAN in our DFT code); the meta-GGA r²SCAN; or the GGA PBEsol. With less exact exchange a trapped carrier tends to spread further. The cell has 160 sites, on r²SCAN's lattice from our DFT code, with the Γ point alone, a cutoff of 400 eV and the PAW files Al_GW, N and Na_pv. The starting structure and the spin came from an earlier search over sites, shapes and spins, in r²SCAN and HSE06 in our DFT code. HSE06 relaxed it at that spin, aiming at forces under 0.05 eV/Å. Each method was then made self-consistent at that one structure and spin, from HSE06's orbitals. To show the one k-point's error, which is probably smaller in the hybrids, PBEsol was also run on a 2×2×2 Monkhorst–Pack mesh. The contact term includes VASP's perturbative term for the core's polarisation at N, which VASP finds with a GGA's potential in every method. It leaves out the frozen core's polarisation at Al and Na. The calculation is scalar-relativistic, with no spin–orbit coupling, and so has no g shift and no orbital term. It has no vibrations either. Nuclear spins, moments and abundances are from EasySpin's table, after Stone (IAEA INDC(NDS)-0658 and 0650).", "lab_check": "For nuclei other than transition-metal guests' own, the method passed its check against 73 measured couplings of 45 centres: HSE06's median error in a coupling's size was 7%, with 65 within 30%. DD-PBE0's was 7%, r²SCAN's 10% and PBEsol's 19%. HSE06's median error in 16 measured quadrupole couplings' sizes was 8%, and 58 of 71 centres had the point group of their source's model. Signs weren't checked, and many of the measured values were read from abstracts or from others' tables. Another 8 measured centres have no finished calculation.", "known_error": "In tests in HSE06 on a few centres, the largest coupling of the atom with the most spin changed by up to 7% in a cell twice as large (5 centres, in SiC, AlN, Si₃N₄ and HfO₂), by up to 3% with a higher cutoff and finer grids (9 centres), and by under 1% when relaxed further (10). In the first two of those tests, weaker couplings changed by up to 11% and 6%. All of those were at the Γ point. For five more centres in smaller cells of InGaZnO₄, In₂O₃ and ZnO, three of them at a mean-value point, the higher cutoff and finer grids changed none by over 4%. In narrower gaps the spin reaches further, and the errors are larger: for Se⁺ in Si, in PBEsol, 512 sites on a mesh changed the nearest Si's coupling by about 20%, and a weaker one by over a factor of two. Each PAW file was tested on a few small radicals or free ions, against all-electron X2C in PySCF in the same functional, with the coupling's operator by our own code. Each isotope below has VASP's error in a for the worst test with s-like spin, and for the worst with pure p or d spin, whose a comes from polarisation alone, where there was such a test. Those errors are percentages of the all-electron HSE06 value, and a positive one lies on the side away from zero. With p or d spin, much of r²SCAN's and PBEsol's difference from HSE06 in a is this error in the core's treatment, so b and the atoms' spins compare the functionals more fairly. The field gradients weren't tested in that way. Quadrupole couplings of B, Zn, Ga, Ge and In may be somewhat off. Searching 47 defects again, with three times the random moves, found a state that was over 0.1 eV lower at 5 of their 154 stable charges (3%), all in oxides.", "definitions": "Couplings are for H = S·A·I, with the state's whole spin S, and include the sign of the isotope's magnetic moment. The isotropic part a is the contact term. The axial part b is half of the dipolar principal value of largest size, so an axial tensor has a + 2b along its axis and a − b across it. At g = 2, 28.0 MHz splits a line by 1 mT. Vzz is the electric field gradient's principal value of largest size, and η is |Vxx − Vyy|/|Vzz|. In the methods other than HSE06, b and Vzz are from the principal values whose axes lie nearest to HSE06's. An atom's spin is the net spin, in electrons, of all the space that is nearer to it than to any other atom, so a vacancy's is shared among its neighbours. The parts by angular momentum are those within its PAW sphere, which misses much of a diffuse orbital and can take in some of a neighbour's. Places are in Å from the defect's middle. They and the axes are in the Cartesian frame of the primitive cell below. A small v is a vacancy.", "notes": ["Another state, with Sz = 0, was relaxed too, and in HSE06 lies 0.00 eV above this one, which is too close to tell which is the ground state. That one has opposed spins, and so is a mixture of spin states, whose own energies usually lie further apart.", "In HSE06 the opposed spins add to -0.90, with up to -0.73 on one atom. If that is a further unpaired electron, and not just polarisation, one determinant isn't a pure spin state, and these couplings lack the projection on to one, which can change them by a third or more.", "The quadrupole coupling of Al may be somewhat too small, through its PAW file."], "structure_in_HSE06": {"in_words": "One Na lies on a 4-fold site of Al, with 4 N at 2.21 to 2.28 Å.", "atoms_as_element_x_y_z_spin": ["Na 0.00 0.00 0.00 0.08", "N 1.84 -1.07 -0.60 0.77", "N -1.84 -1.07 -0.60 0.77", "N 0.00 2.12 -0.60 0.77", "N 0.00 0.00 2.28 -0.73"]}, "spin_on_all_atoms_by_element": {"HSE06": {"Al": 0.01, "N": 1.91, "Na": 0.08}, "DD-PBE0": {"Al": 0.01, "N": 1.91, "Na": 0.08}, "r²SCAN": {"Al": 0.01, "N": 1.92, "Na": 0.07}, "PBEsol": {"Al": 0.04, "N": 1.9, "Na": 0.06}, "PBEsol on the mesh": {"Al": 0.04, "N": 1.89, "Na": 0.07}}, "isotopes": {"²³Na": {"I": "3/2", "γ/2π_MHz/T": 11.269, "Q_barn": 0.104, "natural_abundance_percent": 100.0, "tests_on_radicals": {"with s-like spin": {"all_electron_a_in_HSE06_MHz": 877, "VASP's_error_percent": {"HSE06": -3, "r²SCAN": -13, "PBEsol": -3}}}}, "¹⁴N": {"I": "1", "γ/2π_MHz/T": 3.078, "Q_barn": 0.02044, "natural_abundance_percent": 99.632, "tests_on_radicals": {"with s-like spin": {"all_electron_a_in_HSE06_MHz": 127, "VASP's_error_percent": {"HSE06": 2, "r²SCAN": 13, "PBEsol": 5}}, "with pure p spin": {"all_electron_a_in_HSE06_MHz": 26.2, "VASP's_error_percent": {"HSE06": 6, "r²SCAN": 67, "PBEsol": 22}}, "VASP's_error_in_b_in_HSE06_percent": 3}}, "²⁷Al": {"I": "5/2", "γ/2π_MHz/T": 11.103, "Q_barn": 0.1466, "natural_abundance_percent": 100.0, "tests_on_radicals": {"with s-like spin": {"all_electron_a_in_HSE06_MHz": 640, "VASP's_error_percent": {"HSE06": -1, "r²SCAN": -5, "PBEsol": 0}}, "with pure p spin": {"all_electron_a_in_HSE06_MHz": -118, "VASP's_error_percent": {"HSE06": 4, "r²SCAN": 11, "PBEsol": -4}}, "VASP's_error_in_b_in_HSE06_percent": 0}}}, "about_the_shells": "No symmetry was imposed on the runs. The approximate point group has those of the crystal's operations that keep the nearby atoms within 0.07 Å (0.2 Å in a flexible network, if its bonds match), and the main spins and their couplings within 15%, in HSE06 or on a mesh if one was run. Spins and tensors are averaged over it, since the supercell and its k-point often have less symmetry than the defect. Where they split like nuclei by more than that, the group found is too low. A shell is the nuclei of one element that lie about as far from the defect's middle and whose principal values match within about 5% of the largest, by symmetry or by chance. Its values are their mean, and its place, neighbours and axis are those of one of them. Only the defect's own atoms, those with the most spin and the most strongly coupled are given, and none that lies nearly as close to the defect's image in the next cell. The values are for one frozen structure, whose spin can be gathered on fewer atoms than ESR finds. A real centre that hops or tunnels between like distortions shows their average, and one on another of the host's sites may differ.", "approximate_point_group": "C3v", "shells": [{"nucleus": "²³Na", "count": 1, "role": "the defect's own", "place_Å": "0.00 0.00 0.00", "from_the_nearest_atom_with_the_most_spin_Å": 2.21, "neighbours": "4 N at 2.21 to 2.28 Å", "spin_on_each_atom": {"HSE06": 0.084, "DD-PBE0": 0.083, "r²SCAN": 0.075, "PBEsol": 0.06, "PBEsol on the mesh": 0.067}, "spin_in_its_sphere_in_HSE06": {"s": 0.017, "p": 0.02}, "isotropic_a_MHz": {"HSE06": 66.0, "DD-PBE0": 65.7, "PBEsol": 22.4, "PBEsol on the mesh": 36.3}, "axial_b_MHz": {"HSE06": -10.7, "DD-PBE0": -10.7, "r²SCAN": -10.4, "PBEsol": -8.69, "PBEsol on the mesh": -8.64}, "principal_values_in_HSE06_MHz": [76.7, 76.7, 44.6], "axis_of_b_in_HSE06": "0.00 0.00 1.00", "quadrupole_coupling_eQVzz/h_MHz": {"HSE06": 0.54, "DD-PBE0": 0.54, "r²SCAN": 0.57, "PBEsol": 0.68, "PBEsol on the mesh": 0.84}, "η_in_HSE06": 0.0}, {"nucleus": "¹⁴N", "count": 3, "role": "the one with the most spin in HSE06", "place_Å": "1.84 -1.07 -0.60", "neighbours": "3 Al at 1.89 to 1.92 Å and 1 Na at 2.21 Å", "spin_on_each_atom": {"HSE06": 0.774, "DD-PBE0": 0.772, "r²SCAN": 0.735, "PBEsol": 0.6, "PBEsol on the mesh": 0.621}, "spin_in_its_sphere_in_HSE06": {"s": 0.017, "p": 0.5}, "isotropic_a_MHz": {"HSE06": 9.78, "DD-PBE0": 9.55, "r²SCAN": 20.7, "PBEsol": 6.54, "PBEsol on the mesh": 6.82}, "core's_part_of_a_in_HSE06_MHz": -17.9, "axial_b_MHz": {"HSE06": 18.1, "DD-PBE0": 18.1, "r²SCAN": 17.5, "PBEsol": 13.8, "PBEsol on the mesh": 14.4}, "principal_values_in_HSE06_MHz": [46.0, -8.42, -8.22], "axis_of_b_in_HSE06": "0.82 -0.47 -0.31", "quadrupole_coupling_eQVzz/h_MHz": {"HSE06": 5.68, "DD-PBE0": 5.68, "r²SCAN": 5.34, "PBEsol": 4.26, "PBEsol on the mesh": 4.49}, "η_in_HSE06": 0.01}, {"nucleus": "¹⁴N", "count": 1, "place_Å": "0.00 0.00 2.28", "from_the_nearest_atom_with_the_most_spin_Å": 3.58, "neighbours": "3 Al at 1.91 Å and 1 Na at 2.28 Å", "spin_on_each_atom": {"HSE06": -0.733, "DD-PBE0": -0.729, "r²SCAN": -0.677, "PBEsol": -0.462, "PBEsol on the mesh": -0.487}, "spin_in_its_sphere_in_HSE06": {"s": -0.016, "p": -0.472}, "isotropic_a_MHz": {"HSE06": -9.27, "DD-PBE0": -9.04, "r²SCAN": -19.5, "PBEsol": -5.39, "PBEsol on the mesh": -5.5}, "core's_part_of_a_in_HSE06_MHz": 16.9, "axial_b_MHz": {"HSE06": -17.1, "DD-PBE0": -17.1, "r²SCAN": -16.2, "PBEsol": -10.8, "PBEsol on the mesh": -11.4}, "principal_values_in_HSE06_MHz": [-43.5, 7.83, 7.83], "axis_of_b_in_HSE06": "0.00 0.00 1.00", "quadrupole_coupling_eQVzz/h_MHz": {"HSE06": 5.7, "DD-PBE0": 5.69, "r²SCAN": 5.32, "PBEsol": 4.34, "PBEsol on the mesh": 4.51}, "η_in_HSE06": 0.0}, {"nucleus": "²⁷Al", "count": 6, "place_Å": "-1.58 -2.80 0.12", "from_the_nearest_atom_with_the_most_spin_Å": 1.89, "neighbours": "4 N at 1.86 to 1.89 Å", "spin_on_each_atom": {"HSE06": -0.002, "DD-PBE0": -0.002, "r²SCAN": -0.004, "PBEsol": 0.0, "PBEsol on the mesh": 0.001}, "spin_in_its_sphere_in_HSE06": {"s": -0.003, "p": -0.006, "d": 0.004}, "isotropic_a_MHz": {"HSE06": -14.5, "DD-PBE0": -14.4, "r²SCAN": -14.4, "PBEsol": -11.3, "PBEsol on the mesh": -11.2}, "axial_b_MHz": {"HSE06": 0.6, "DD-PBE0": 0.6, "r²SCAN": 0.45, "PBEsol": 0.41, "PBEsol on the mesh": 0.42}, "principal_values_in_HSE06_MHz": [-15.5, -14.8, -13.3], "axis_of_b_in_HSE06": "-0.10 0.89 -0.44", "quadrupole_coupling_eQVzz/h_MHz": {"HSE06": 4.78, "DD-PBE0": 4.77, "r²SCAN": 4.22, "PBEsol": 3.55, "PBEsol on the mesh": 3.67}, "η_in_HSE06": 0.84}, {"nucleus": "²⁷Al", "count": 3, "place_Å": "1.62 -0.94 2.64", "from_the_nearest_atom_with_the_most_spin_Å": 3.25, "neighbours": "4 N at 1.87 to 1.91 Å", "spin_on_each_atom": {"HSE06": 0.002, "DD-PBE0": 0.002, "r²SCAN": 0.003, "PBEsol": -0.001, "PBEsol on the mesh": -0.001}, "spin_in_its_sphere_in_HSE06": {"s": 0.003, "p": 0.005, "d": -0.004}, "isotropic_a_MHz": {"HSE06": 13.9, "DD-PBE0": 13.8, "r²SCAN": 13.3, "PBEsol": 8.51, "PBEsol on the mesh": 9.14}, "axial_b_MHz": {"HSE06": 0.62, "DD-PBE0": 0.61, "r²SCAN": 0.48, "PBEsol": 0.24, "PBEsol on the mesh": 0.24}, "principal_values_in_HSE06_MHz": [15.1, 13.8, 12.8], "axis_of_b_in_HSE06": "-0.04 0.03 1.00", "quadrupole_coupling_eQVzz/h_MHz": {"HSE06": 5.7, "DD-PBE0": 5.69, "r²SCAN": 5.15, "PBEsol": 4.59, "PBEsol on the mesh": 4.71}, "η_in_HSE06": 0.05}, {"nucleus": "²⁷Al", "count": 3, "place_Å": "1.59 -0.93 -2.50", "from_the_nearest_atom_with_the_most_spin_Å": 1.92, "neighbours": "4 N at 1.86 to 1.92 Å", "spin_on_each_atom": {"HSE06": -0.002, "DD-PBE0": -0.002, "r²SCAN": -0.003, "PBEsol": 0.001, "PBEsol on the mesh": 0.001}, "spin_in_its_sphere_in_HSE06": {"s": -0.003, "p": -0.005, "d": 0.003}, "isotropic_a_MHz": {"HSE06": -12.7, "DD-PBE0": -12.6, "r²SCAN": -13.1, "PBEsol": -10.1, "PBEsol on the mesh": -10.6}, "axial_b_MHz": {"HSE06": 0.49, "DD-PBE0": 0.49, "r²SCAN": 0.39, "PBEsol": 0.39, "PBEsol on the mesh": 0.38}, "principal_values_in_HSE06_MHz": [-13.2, -13.2, -11.7], "axis_of_b_in_HSE06": "0.30 -0.17 0.94", "quadrupole_coupling_eQVzz/h_MHz": {"HSE06": 7.2, "DD-PBE0": 7.19, "r²SCAN": 6.63, "PBEsol": 5.96, "PBEsol on the mesh": 5.98}, "η_in_HSE06": 0.42}, {"nucleus": "²⁷Al", "count": 1, "place_Å": "0.00 0.00 5.09", "from_the_nearest_atom_with_the_most_spin_Å": 6.08, "neighbours": "4 N at 1.89 Å", "spin_on_each_atom": {"HSE06": 0.004, "DD-PBE0": 0.004, "r²SCAN": 0.004, "PBEsol": 0.002, "PBEsol on the mesh": 0.002}, "spin_in_its_sphere_in_HSE06": {"s": -0.001, "p": 0.002, "d": 0.001}, "isotropic_a_MHz": {"HSE06": -4.9, "DD-PBE0": -5.01, "r²SCAN": -5.12, "PBEsol": -4.21, "PBEsol on the mesh": -5.25}, "axial_b_MHz": {"HSE06": -0.13, "DD-PBE0": -0.13, "r²SCAN": -0.13, "PBEsol": -0.12, "PBEsol on the mesh": -0.14}, "principal_values_in_HSE06_MHz": [-5.15, -4.77, -4.77], "axis_of_b_in_HSE06": "0.00 0.00 1.00", "quadrupole_coupling_eQVzz/h_MHz": {"HSE06": 0.59, "DD-PBE0": 0.59, "r²SCAN": 0.71, "PBEsol": 0.84, "PBEsol on the mesh": 0.79}}, {"nucleus": "¹⁴N", "count": 6, "place_Å": "-1.56 4.51 -0.50", "from_the_nearest_atom_with_the_most_spin_Å": 2.86, "neighbours": "4 Al at 1.86 to 1.90 Å", "spin_on_each_atom": {"HSE06": 0.051, "DD-PBE0": 0.052, "r²SCAN": 0.059, "PBEsol": 0.064, "PBEsol on the mesh": 0.066}, "spin_in_its_sphere_in_HSE06": {"s": 0.002, "p": 0.038}, "isotropic_a_MHz": {"HSE06": 1.78, "DD-PBE0": 1.74, "r²SCAN": 2.33, "PBEsol": 1.01, "PBEsol on the mesh": 1.16}, "core's_part_of_a_in_HSE06_MHz": -1.41, "axial_b_MHz": {"HSE06": 1.5, "DD-PBE0": 1.51, "r²SCAN": 1.69, "PBEsol": 1.68, "PBEsol on the mesh": 1.75}, "principal_values_in_HSE06_MHz": [4.79, 0.3, 0.26], "axis_of_b_in_HSE06": "-0.54 0.84 0.02", "quadrupole_coupling_eQVzz/h_MHz": {"HSE06": 0.14, "DD-PBE0": 0.14, "r²SCAN": 0.18, "PBEsol": 0.19, "PBEsol on the mesh": 0.22}, "η_in_HSE06": 0.63}], "zero_field_splitting": {"about": "It's for H = D(Sz² − S(S+1)/3) + E(Sx² − Sy²), and has only the electrons' magnetic dipole interaction, in one spin-polarised determinant. That leaves out spin–orbit coupling, which matters beside heavier atoms, or where two spins share one atom or a diatomic. It isn't corrected for spin contamination, which can change it by tens of per cent. A D or an E under about 150 MHz can be wholly the supercell's, and where E is near D/3, D's sign means little. Unless symmetry makes it zero, a small E beside a large D is rough, and is given only as a bound. It missed its check against 8 measured centres in diamond, SiC and h-BN: HSE06's median error in D's size was 42%, with 6 too large, and PBEsol's was 23%.", "D_MHz": {"HSE06": 4871, "DD-PBE0": 4847, "r²SCAN": 4509, "PBEsol": 3208}, "size_of_E_MHz": {"HSE06": 0, "DD-PBE0": 0, "r²SCAN": 0, "PBEsol": 0}, "axis_in_HSE06": "0.00 0.00 1.00"}, "agreement_between_methods": {"about": "Each is against HSE06. The overlap is 1 − Σ|s − s′|/Σ(|s| + |s′|) over all atoms, and is 1 where their spins are the same. The counts and the mean are over the shells above that have a principal value of 5 MHz or more in HSE06, and the mean is of the changes' sizes, in the principal value whose axis lies nearest to that of HSE06's largest. DD-PBE0 has nearly HSE06's share of exact exchange in this host, so their agreement is little test.", "DD-PBE0": {"overlap_of_the_atoms'_spins": 1.0, "shells_with_the_same_sign_of_a": "7 of 7", "same_strongest_shell": true, "mean_change_in_the_largest_principal_value_percent": 1}, "r²SCAN": {"overlap_of_the_atoms'_spins": 0.96, "shells_with_the_same_sign_of_a": "7 of 7", "same_strongest_shell": true, "mean_change_in_the_largest_principal_value_percent": 10}, "PBEsol": {"overlap_of_the_atoms'_spins": 0.84, "shells_with_the_same_sign_of_a": "7 of 7", "same_strongest_shell": false, "mean_change_in_the_largest_principal_value_percent": 32}}, "host_crystal": {"space_group": "P6_3mc", "primitive_cell_Å": ["3.1071 0.0000 0.0000", "-1.5536 2.6908 0.0000", "0.0000 0.0000 4.9789"], "supercell_matrix": [[-4, 0, 0], [1, -2, 2], [2, 5, 0]], "nearest_image_Å": 12.4}, "run_times": ["a rough start in PBEsol or PBEsol+U, an HSE06 relaxation, and the couplings in HSE06 and then in the three other methods, and in PBEsol on a mesh, in VASP (160 atoms): 3,780 s on 16 vCPUs (AMD EPYC).", "a rough start in PBEsol or PBEsol+U and an HSE06 relaxation of the other state, in VASP (160 atoms): 1,463 s on 16 vCPUs (AMD EPYC)."]}